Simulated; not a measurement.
{"material": "amorphous SiO₂/largely crystalline HfO₂ with an oxide layer of 50% Ce and 50% Te", "family": "dipole layers between amorphous silica and largely crystalline hafnia", "design": {"dopant": "Ce", "codopant": "Te", "share": 50}, "added_cations_1e14_per_cm2": {"Ce": 3.63, "Te": 3.63}, "method": "Learned potentials made this structure. NEP89 quenched the two films, and PET-MAD relaxed them, and then, with every mass set to 25 u, melted the middle of the stack at 5000 K, held it at 3200 K for 4.5 ps, cooled it to 1400 K in 9 ps and then to 100 K, and relaxed it. r²SCAN at 500 eV (PAW, Γ point, dipole correction) then relaxed it for up to 12 steps, towards 0.12 eV/Å. Atoms tagged 0 stayed where the potentials put them, and those tagged 2 moved as one body. The undoped stacks' and crystalline oxides' values were calculated beforehand in the DFT code, with the same PAW files. A threshold shift is the vacuum step of a blank, which is the same stack with a layer of HfO₂, less this stack's.", "check_against_measurements": "This method missed its check: for six elements, differences between mean shifts were 0.32 V off, where 0.25 was allowed and predicting no change gives 0.44. That supports a large change's direction, and not its size. The other quantities are unchecked. No measured shift was compared for Ce. No measured shift was compared for Te.", "limits": "There is no silicon channel, gate metal or fixed charge, and the layer was put at the interface by hand. The potentials have no explicit long-range electrostatics. PET-MAD's energies favour large dipoles more than r²SCAN's do, so it probably exaggerates differences between layers. The slab's free faces can set its gap. The melt's height is fixed by an assumed volume for each oxide, which the added thickness mostly repeats.", "note": "This is one small glass. Its step scatters from glass to glass by 0.6 to 1.2 V, depending on the layer, so only the mean of many is a prediction. A state's shares are as the DFT code divides it among the atoms, and another division would give other shares.", "zero_of_the_shifts": "The blank only adds HfO₂ to HfO₂, which should shift nothing, yet its vacuum step lies 0.26 ± 0.05 V from that of the stack with no layer, for an unknown cause. So the zero of these shifts is unsure by about that much, and those from the blank were mostly more negative than the measured ones.", "threshold_shift_of_all_cells_V": {"mean": -0.607, "standard_error": 0.07, "cells": 121, "mean_from_the_stack_with_no_layer": -0.352}, "r2SCAN": {"vacuum_step_hafnia_less_silica_eV": -0.804, "slab_gap_eV": 1.694, "highest_filled_state_shares": {"O": 0.94, "Si": 0.0, "Hf": 0.05, "Ce": 0.0, "Te": 0.01}, "lowest_empty_state_shares": {"O": 0.04, "Si": 0.0, "Hf": 0.0, "Ce": 0.96, "Te": 0.0}, "threshold_shift_V": -0.804, "largest_force_left_eV_per_angstrom": 0.186, "dopants": {"Ce": {"effective_coordination_number": 5.97, "oxygen_bond_angstrom": 2.267, "share_of_its_oxygens_on_Si": 0.09, "share_of_its_oxygens_on_Hf": 0.77}, "Te": {"effective_coordination_number": 3.24, "oxygen_bond_angstrom": 1.917, "share_of_its_oxygens_on_Si": 0.21, "share_of_its_oxygens_on_Hf": 0.5}}, "Si_O_Si_bridges": 45, "oxygens_on_one_Si": 6, "O_O_bonds": 0}, "structure_from_the_learned_potentials": {"cell_angstrom": [10.5, 10.5, 30.0], "elements": "O O O Si O Si O Si O O O Si Si O Si O Si O O Si O O O Si Si O O O Si Si O Si O Si O Si O Si O Si O O Si O Si O O O O Si O O O O O O O O O O Si O Si O Si O O O O O Si O Hf Hf O Hf O O O O O O Hf O Hf Hf O Hf O Hf O O O O O Hf Hf Hf O O Hf O Hf O O O O Hf Hf O O O Hf O O O Hf O O Hf O O O Hf O O O O O O Hf O Hf O O O Hf O O Hf O O Hf O O O O O Ce Ce O Te O O O Te O O O O Ce Te Te O O O Ce O", "tags": "111010011010001111101001000000111001010101100100101101010011110010001110222112122122121111221112111212121121212122121122212221212111212212121221111111111111111111111111", "positions_angstrom": [[2.746, 5.804, 10.175], [6.545, 7.902, 12.312], [4.462, 0.925, 10.075], [3.048, 6.274, 8.681], [5.954, 6.365, 10.234], [3.704, 4.766, 6.216], [3.866, 1.414, 7.726], [2.941, 1.062, 13.696], [10.14, 9.226, 9.995], [5.513, 8.206, 5.601], [8.283, 5.635, 15.344], [8.765, 9.824, 6.534], [5.03, 0.634, 8.543], [2.208, 0.648, 5.777], [2.791, 9.36, 11.706], [4.404, 9.415, 11.879], [5.653, 7.517, 9.151], [6.834, 0.042, 11.806], [8.439, 1.391, 10.094], [8.962, 6.721, 6.725], [2.424, 7.809, 12.038], [8.94, 5.704, 8.005], [10.147, 10.12, 5.69], [1.861, 6.457, 11.348], [7.987, 1.631, 8.521], [7.657, 6.452, 5.755], [0.04, 3.918, 9.162], [5.44, 9.821, 7.652], [5.764, 9.775, 6.045], [8.961, 4.293, 8.801], [9.866, 8.305, 12.502], [5.957, 9.226, 11.522], [0.652, 1.268, 9.608], [3.611, 1.467, 6.126], [2.461, 5.691, 5.613], [7.042, 6.635, 11.4], [8.666, 0.412, 7.724], [8.004, 1.157, 11.644], [1.766, 6.825, 7.86], [0.874, 10.145, 9.395], [6.324, 6.992, 7.799], [7.862, 4.231, 10.023], [4.01, 2.278, 10.939], [6.371, 1.542, 8.593], [6.106, 6.777, 6.193], [0.293, 3.105, 11.64], [8.414, 3.063, 7.871], [5.112, 5.533, 5.79], [2.155, 10.452, 12.73], [1.471, 6.856, 6.251], [6.093, 8.9, 9.91], [2.212, 9.685, 10.215], [4.819, 0.511, 5.45], [5.269, 3.369, 10.852], [8.879, 8.308, 7.13], [1.373, 9.115, 18.682], [3.632, 4.993, 7.836], [3.628, 3.132, 5.804], [0.451, 6.785, 10.644], [3.93, 2.678, 17.633], [9.825, 7.914, 10.943], [8.406, 7.145, 10.672], [1.202, 9.896, 6.196], [1.726, 8.403, 5.716], [6.807, 3.835, 11.219], [1.096, 9.805, 7.8], [4.09, 7.516, 8.88], [7.354, 10.024, 5.717], [7.421, 2.614, 12.114], [2.577, 2.866, 10.318], [0.916, 2.804, 10.145], [10.402, 6.494, 5.983], [4.103, 9.344, 24.117], [9.36, 9.339, 24.129], [5.249, 0.591, 24.551], [2.785, 9.264, 20.195], [4.151, 4.026, 20.244], [0.323, 2.339, 22.732], [1.61, 7.631, 20.842], [5.575, 5.843, 22.732], [5.246, 4.093, 24.546], [6.227, 9.525, 18.919], [4.099, 5.84, 24.116], [8.105, 2.339, 22.546], [2.135, 2.772, 16.631], [1.44, 0.591, 23.014], [6.41, 5.813, 18.864], [10.499, 7.544, 19.228], [1.172, 0.84, 16.976], [7.885, 5.874, 20.394], [0.326, 9.34, 22.733], [8.101, 5.842, 22.545], [1.713, 0.56, 20.807], [2.885, 7.573, 16.569], [9.82, 9.259, 20.186], [1.435, 7.59, 23.01], [1.677, 5.899, 16.634], [2.906, 2.434, 20.407], [4.02, 7.628, 20.071], [2.809, 0.596, 24.489], [7.812, 2.246, 20.326], [0.002, 7.585, 24.544], [2.951, 5.841, 20.249], [5.245, 7.591, 24.547], [10.105, 6.888, 17.206], [6.971, 0.56, 21.002], [8.063, 0.591, 24.507], [8.047, 6.133, 17.37], [4.1, 2.34, 24.118], [9.594, 5.465, 12.882], [2.848, 5.837, 22.527], [8.293, 9.374, 14.716], [1.437, 4.089, 23.011], [2.854, 9.352, 22.529], [4.163, 0.789, 19.956], [5.58, 9.344, 22.737], [5.236, 4.066, 18.4], [3.868, 5.615, 18.299], [2.806, 4.092, 24.485], [9.357, 2.336, 24.128], [0.32, 5.838, 22.728], [9.231, 0.695, 12.631], [8.06, 7.591, 24.502], [6.691, 4.091, 23.028], [0.002, 4.088, 24.546], [2.031, 2.087, 14.58], [2.853, 2.338, 22.528], [7.074, 4.076, 20.922], [2.806, 7.593, 24.479], [9.772, 2.607, 20.073], [7.825, 9.332, 20.27], [6.951, 7.61, 20.985], [9.355, 5.837, 24.127], [0.825, 6.295, 14.849], [8.059, 4.09, 24.502], [8.109, 9.348, 22.546], [0.142, 4.233, 19.202], [0.007, 0.588, 24.549], [0.617, 4.069, 17.188], [6.695, 0.592, 23.031], [6.577, 7.404, 16.738], [5.58, 2.341, 22.738], [6.69, 7.592, 23.029], [1.626, 4.169, 20.859], [8.34, 2.765, 15.125], [8.405, 7.525, 18.961], [6.51, 4.372, 16.748], [3.822, 1.888, 12.533], [2.252, 9.586, 16.286], [9.635, 7.374, 14.39], [1.611, 2.534, 18.894], [0.458, 4.268, 13.227], [9.915, 5.918, 20.341], [8.512, 0.63, 19.009], [3.782, 9.632, 18.141], [9.491, 0.27, 14.543], [6.913, 5.191, 12.171], [1.462, 5.968, 18.829], [6.244, 2.344, 19.003], [3.602, 0.13, 14.881], [5.022, 7.533, 17.999], [7.126, 4.105, 14.933], [5.227, 0.584, 18.343], [0.408, 9.446, 14.867], [8.68, 4.647, 18.635], [2.774, 4.486, 15.874], [0.11, 0.657, 19.068], [1.883, 5.266, 12.456]]}, "structure_after_r2SCAN": {"cell_angstrom": [10.5, 10.5, 30.0], "elements": "O O O Si O Si O Si O O O Si Si O Si O Si O O Si O O O Si Si O O O Si Si O Si O Si O Si O Si O Si O O Si O Si O O O O Si O O O O O O O O O O Si O Si O Si O O O O O Si O Hf Hf O Hf O O O O O O Hf O Hf Hf O Hf O Hf O O O O O Hf Hf Hf O O Hf O Hf O O O O Hf Hf O O O Hf O O O Hf O O Hf O O O Hf O O O O O O Hf O Hf O O O Hf O O Hf O O Hf O O O O O Ce Ce O Te O O O Te O O O O Ce Te Te O O O Ce O", "tags": "111010011010001111101001000000111001010101100100101101010011110010001110222112122122121111221112111212121121212122121122212221212111212212121221111111111111111111111111", "positions_angstrom": [[2.748, 5.805, 10.171], [6.565, 7.891, 12.276], [4.437, 0.919, 10.054], [3.048, 6.274, 8.681], [5.934, 6.362, 10.214], [3.704, 4.766, 6.216], [3.866, 1.414, 7.726], [2.84, 1.226, 13.561], [10.093, 9.213, 9.897], [5.513, 8.206, 5.601], [7.948, 5.581, 14.93], [8.765, 9.824, 6.534], [5.03, 0.634, 8.543], [2.208, 0.648, 5.777], [2.786, 9.313, 11.724], [4.4, 9.37, 11.85], [5.651, 7.521, 9.141], [6.785, 0.056, 11.773], [8.437, 1.402, 10.088], [8.962, 6.721, 6.725], [2.415, 7.767, 12.058], [8.94, 5.704, 8.005], [10.147, 10.12, 5.69], [1.838, 6.434, 11.339], [7.987, 1.631, 8.521], [7.657, 6.452, 5.755], [0.04, 3.918, 9.162], [5.44, 9.821, 7.652], [5.764, 9.775, 6.045], [8.961, 4.293, 8.801], [9.789, 8.38, 12.393], [5.958, 9.21, 11.504], [0.625, 1.254, 9.576], [3.611, 1.467, 6.126], [2.461, 5.691, 5.613], [7.043, 6.626, 11.357], [8.666, 0.412, 7.724], [7.939, 1.183, 11.616], [1.766, 6.825, 7.86], [0.848, 10.137, 9.385], [6.324, 6.992, 7.799], [7.843, 4.246, 9.994], [3.97, 2.318, 10.82], [6.371, 1.542, 8.593], [6.106, 6.777, 6.193], [0.266, 3.054, 11.593], [8.414, 3.063, 7.871], [5.112, 5.533, 5.79], [2.216, 10.366, 12.835], [1.471, 6.856, 6.251], [6.102, 8.901, 9.892], [2.156, 9.693, 10.27], [4.819, 0.511, 5.45], [5.216, 3.413, 10.724], [8.879, 8.308, 7.13], [1.039, 9.243, 18.084], [3.632, 4.993, 7.836], [3.628, 3.132, 5.804], [0.46, 6.816, 10.601], [3.54, 2.796, 17.65], [9.799, 7.916, 10.866], [8.391, 7.122, 10.59], [1.202, 9.896, 6.196], [1.726, 8.403, 5.716], [6.745, 3.856, 11.139], [1.096, 9.805, 7.8], [4.09, 7.516, 8.88], [7.354, 10.024, 5.717], [7.312, 2.628, 12.047], [2.544, 2.885, 10.205], [0.891, 2.79, 10.1], [10.402, 6.494, 5.983], [3.748, 9.532, 23.536], [9.005, 9.527, 23.548], [4.895, 0.779, 23.97], [2.456, 9.45, 19.662], [3.815, 4.276, 19.911], [-0.031, 2.527, 22.152], [1.246, 7.807, 20.268], [5.22, 6.031, 22.151], [4.891, 4.282, 23.965], [5.915, 9.752, 18.366], [3.744, 6.029, 23.536], [7.751, 2.527, 21.965], [1.944, 2.813, 16.251], [1.086, 0.779, 22.434], [6.076, 6.061, 18.409], [10.142, 7.728, 18.62], [0.935, 0.946, 16.511], [7.595, 6.086, 19.866], [-0.028, 9.529, 22.153], [7.746, 6.031, 21.964], [1.37, 0.747, 20.21], [2.926, 7.72, 16.105], [9.501, 9.428, 19.614], [1.081, 7.778, 22.43], [1.926, 5.903, 16.225], [2.606, 2.613, 19.765], [3.667, 7.809, 19.576], [2.455, 0.784, 23.909], [7.52, 2.415, 19.788], [-0.352, 7.774, 23.963], [2.57, 6.052, 19.74], [4.891, 7.78, 23.967], [9.544, 7.184, 16.597], [6.648, 0.74, 20.44], [7.709, 0.78, 23.927], [7.632, 6.298, 16.852], [3.746, 2.529, 23.538], [9.564, 5.505, 12.686], [2.494, 6.026, 21.947], [7.984, 9.337, 14.523], [1.082, 4.277, 22.431], [2.5, 9.54, 21.948], [3.891, 0.922, 19.534], [5.226, 9.532, 22.156], [5.037, 4.296, 18.229], [3.541, 5.729, 17.828], [2.451, 4.28, 23.904], [9.003, 2.525, 23.548], [-0.034, 6.026, 22.148], [9.135, 0.776, 12.648], [7.706, 7.78, 23.921], [6.336, 4.28, 22.447], [-0.352, 4.276, 23.966], [1.724, 2.224, 14.177], [2.498, 2.527, 21.947], [6.653, 4.263, 20.258], [2.452, 7.781, 23.899], [9.444, 2.804, 19.51], [7.499, 9.51, 19.72], [6.593, 7.801, 20.421], [9.0, 6.025, 23.547], [0.856, 6.49, 14.63], [7.705, 4.278, 23.921], [7.755, 9.537, 21.966], [-0.177, 4.417, 18.599], [-0.348, 0.776, 23.968], [0.547, 4.263, 16.606], [6.34, 0.78, 22.451], [6.198, 7.538, 16.183], [5.225, 2.529, 22.157], [6.336, 7.78, 22.448], [1.264, 4.365, 20.239], [7.923, 2.723, 15.078], [8.045, 7.703, 18.464], [6.084, 4.512, 16.41], [3.752, 1.946, 12.4], [2.01, 9.669, 15.867], [9.51, 7.356, 14.251], [1.175, 2.672, 18.353], [0.347, 4.26, 13.117], [9.614, 6.101, 19.758], [8.197, 0.803, 18.476], [3.422, 9.823, 17.718], [9.119, 0.262, 14.529], [6.862, 5.183, 12.116], [1.124, 6.197, 18.209], [5.966, 2.455, 18.469], [3.494, 0.629, 14.94], [4.753, 7.78, 17.554], [6.765, 4.053, 14.685], [4.878, 0.815, 17.853], [0.099, 9.538, 14.695], [8.365, 4.821, 18.08], [2.872, 4.401, 15.472], [-0.223, 0.814, 18.514], [1.83, 5.194, 12.392]]}, "run_times": ["melt and quench of 2 cells with the learned potential PET-MAD, 64 runs (168 atoms): 3,313 to 7,117 s each on 4 vCPUs (AMD EPYC).", "r²SCAN relaxation, 127 runs (168 atoms): 425 to 18,325 s each on 16 vCPUs (AMD EPYC, Intel Xeon).", "HSE06 single point, 4 runs (168 atoms): 764 to 3,109 s each on 16 vCPUs (AMD EPYC, Intel Xeon)."]}